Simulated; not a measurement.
{"series": "Ions by the loss of OMe from Bi(OMe)ₙ, in the gas", "what_changes": "the number of OMe ligands, n", "about": "These values are gathered from the members' own records, and the series may have further members that aren't given here. A pair of members is compared in the methods that have both. The methods disagree on it if two put it in opposite orders, each by more than any stated margin, and it's otherwise too close to tell if one is within that margin. Signs are counted likewise. A percentage is null where the mean size is within the margin. Agreement between methods doesn't show that they're right.", "quantities": [{"quantity": "the threshold at 0 K of dissociative attachment, with the electron on what is lost, in eV", "methods_and_checks": ["A threshold is the least energy that an electron has to bring for the parts at rest, with no barrier or resonance calculated, and a negative one means that the step gives out energy. Single points in PySCF, in a triple-zeta basis with diffuse functions (quadruple zeta for CCSD(T)), on ωB97X-D3(BJ) structures, with a shared spin–orbit shift and, unless the value is vertical, zero-point energy. A member may never have been made. Each ion has the lowest form that any start reached. Other isomers weren't searched for, and may lie lower. Thresholds of attachment aren't checked against measurements."], "members": [{"member": "e⁻ + Bi(OMe) → Bi + OCH3⁻", "ωB97M-V": 0.71, "PBE0-D3(BJ)": 0.72, "r²SCAN-D4": 0.7, "B2GP-PLYP-D3(BJ)": 0.74, "CCSD(T)": 0.6}, {"member": "e⁻ + Bi(OMe)2 → Bi(OMe) + OCH3⁻", "ωB97M-V": 0.72, "PBE0-D3(BJ)": 0.69, "r²SCAN-D4": 0.68, "B2GP-PLYP-D3(BJ)": 0.74, "CCSD(T)": 0.69}, {"member": "e⁻ + Bi(OMe)3 → Bi(OMe)2 + OCH3⁻", "ωB97M-V": 1.26, "PBE0-D3(BJ)": 1.24, "r²SCAN-D4": 1.22, "B2GP-PLYP-D3(BJ)": 1.3, "CCSD(T)": 1.32}], "agreement": {"margin": 0.05, "all methods": {"on_each_member's_sign": {"agree": 3, "disagree": 0}, "on_each_pair's_order": {"agree": 2, "disagree": 0, "too_close_to_tell": 1}}, "PBE0-D3(BJ) against ωB97M-V": {"on_each_member's_sign": {"agree": 3, "disagree": 0}, "on_each_pair's_order": {"agree": 2, "disagree": 0, "too_close_to_tell": 1}, "mean_difference": -0.0133, "mean_absolute_difference_as_percent_of_the_mean_size": 2.2, "mean_absolute_difference_in_changes_between_members_as_percent_of_their_mean_size": 7.3}, "r²SCAN-D4 against ωB97M-V": {"on_each_member's_sign": {"agree": 3, "disagree": 0}, "on_each_pair's_order": {"agree": 2, "disagree": 0, "too_close_to_tell": 1}, "mean_difference": -0.03, "mean_absolute_difference_as_percent_of_the_mean_size": 3.3, "mean_absolute_difference_in_changes_between_members_as_percent_of_their_mean_size": 5.5}, "B2GP-PLYP-D3(BJ) against ωB97M-V": {"on_each_member's_sign": {"agree": 3, "disagree": 0}, "on_each_pair's_order": {"agree": 2, "disagree": 0, "too_close_to_tell": 1}, "mean_difference": 0.03, "mean_absolute_difference_as_percent_of_the_mean_size": 3.3, "mean_absolute_difference_in_changes_between_members_as_percent_of_their_mean_size": 3.6}, "CCSD(T) against ωB97M-V": {"on_each_member's_sign": {"agree": 3, "disagree": 0}, "on_each_pair's_order": {"agree": 2, "disagree": 0, "too_close_to_tell": 1}, "mean_difference": -0.0267, "mean_absolute_difference_as_percent_of_the_mean_size": 7.4, "mean_absolute_difference_in_changes_between_members_as_percent_of_their_mean_size": 30.9}}}, {"quantity": "the threshold at 0 K of dissociative ionisation, in eV", "methods_and_checks": ["A threshold is the least energy that an electron has to bring for the parts at rest, with no barrier or resonance calculated, and a negative one means that the step gives out energy. Single points in PySCF, in a triple-zeta basis with diffuse functions (quadruple zeta for CCSD(T)), on ωB97X-D3(BJ) structures, with a shared spin–orbit shift and, unless the value is vertical, zero-point energy. A member may never have been made. Each ion has the lowest form that any start reached. Other isomers weren't searched for, and may lie lower. The check that follows covers only the members that are marked as within it. On 16 measured thresholds of dissociative ionisation (of halomethanes, three hydrides and three carbonyls), ωB97M-V is off by a mean of 0.25 eV (2.1%), which passes the limit of 3% that was set beforehand, as do its trends."], "members": [{"member": "e⁻ + Bi(OMe) → Bi⁺ + OCH3 + 2 e⁻", "note": "One determinant may give only part of the spin–orbit lowering of the free Bi⁺, so thresholds that produce it may be too high.", "ωB97M-V": 9.38, "PBE0-D3(BJ)": 9.45, "r²SCAN-D4": 9.57, "B2GP-PLYP-D3(BJ)": 9.47, "CCSD(T)": 9.45}, {"member": "e⁻ + Bi(OMe)2 → Bi(OMe)⁺ + OCH3 + 2 e⁻", "ωB97M-V": 9.78, "PBE0-D3(BJ)": 9.7, "r²SCAN-D4": 9.71, "B2GP-PLYP-D3(BJ)": 9.76, "CCSD(T)": 9.8}, {"member": "e⁻ + Bi(OMe)3 → Bi(OMe)2⁺ + OCH3 + 2 e⁻", "ωB97M-V": 9.91, "PBE0-D3(BJ)": 9.75, "r²SCAN-D4": 9.7, "B2GP-PLYP-D3(BJ)": 9.83, "CCSD(T)": 9.94}], "agreement": {"margin": 0.05, "all methods": {"on_each_member's_sign": {"agree": 3, "disagree": 0}, "on_each_pair's_order": {"agree": 2, "disagree": 0, "too_close_to_tell": 1}}, "PBE0-D3(BJ) against ωB97M-V": {"on_each_member's_sign": {"agree": 3, "disagree": 0}, "on_each_pair's_order": {"agree": 2, "disagree": 0, "too_close_to_tell": 1}, "mean_difference": -0.0567, "mean_absolute_difference_as_percent_of_the_mean_size": 1.1, "mean_absolute_difference_in_changes_between_members_as_percent_of_their_mean_size": 43.4}, "r²SCAN-D4 against ωB97M-V": {"on_each_member's_sign": {"agree": 3, "disagree": 0}, "on_each_pair's_order": {"agree": 2, "disagree": 0, "too_close_to_tell": 1}, "mean_difference": -0.03, "mean_absolute_difference_as_percent_of_the_mean_size": 1.6, "mean_absolute_difference_in_changes_between_members_as_percent_of_their_mean_size": 75.5}, "B2GP-PLYP-D3(BJ) against ωB97M-V": {"on_each_member's_sign": {"agree": 3, "disagree": 0}, "on_each_pair's_order": {"agree": 3, "disagree": 0}, "mean_difference": -0.00333, "mean_absolute_difference_as_percent_of_the_mean_size": 0.7, "mean_absolute_difference_in_changes_between_members_as_percent_of_their_mean_size": 32.1}, "CCSD(T) against ωB97M-V": {"on_each_member's_sign": {"agree": 3, "disagree": 0}, "on_each_pair's_order": {"agree": 3, "disagree": 0}, "mean_difference": 0.04, "mean_absolute_difference_as_percent_of_the_mean_size": 0.4, "mean_absolute_difference_in_changes_between_members_as_percent_of_their_mean_size": 9.4}}}, {"quantity": "the threshold at 0 K of dissociative attachment, with the electron on what remains, in eV", "methods_and_checks": ["A threshold is the least energy that an electron has to bring for the parts at rest, with no barrier or resonance calculated, and a negative one means that the step gives out energy. Single points in PySCF, in a triple-zeta basis with diffuse functions (quadruple zeta for CCSD(T)), on ωB97X-D3(BJ) structures, with a shared spin–orbit shift and, unless the value is vertical, zero-point energy. A member may never have been made. Each ion has the lowest form that any start reached. Other isomers weren't searched for, and may lie lower. Thresholds of attachment aren't checked against measurements."], "members": [{"member": "e⁻ + Bi(OMe) → Bi⁻ + OCH3", "ωB97M-V": 1.02, "PBE0-D3(BJ)": 0.98, "r²SCAN-D4": 0.97, "B2GP-PLYP-D3(BJ)": 1.2, "CCSD(T)": 1.11}, {"member": "e⁻ + Bi(OMe)2 → Bi(OMe)⁻ + OCH3", "ωB97M-V": 0.85, "PBE0-D3(BJ)": 0.8, "r²SCAN-D4": 0.84, "B2GP-PLYP-D3(BJ)": 1.02, "CCSD(T)": 0.97}, {"member": "e⁻ + Bi(OMe)3 → Bi(OMe)2⁻ + OCH3", "ωB97M-V": 1.17, "PBE0-D3(BJ)": 1.14, "r²SCAN-D4": 1.19, "B2GP-PLYP-D3(BJ)": 1.34, "CCSD(T)": 1.33}], "agreement": {"margin": 0.05, "all methods": {"on_each_member's_sign": {"agree": 3, "disagree": 0}, "on_each_pair's_order": {"agree": 3, "disagree": 0}}, "PBE0-D3(BJ) against ωB97M-V": {"on_each_member's_sign": {"agree": 3, "disagree": 0}, "on_each_pair's_order": {"agree": 3, "disagree": 0}, "mean_difference": -0.04, "mean_absolute_difference_as_percent_of_the_mean_size": 3.9, "mean_absolute_difference_in_changes_between_members_as_percent_of_their_mean_size": 6.2}, "r²SCAN-D4 against ωB97M-V": {"on_each_member's_sign": {"agree": 3, "disagree": 0}, "on_each_pair's_order": {"agree": 3, "disagree": 0}, "mean_difference": -0.0133, "mean_absolute_difference_as_percent_of_the_mean_size": 2.6, "mean_absolute_difference_in_changes_between_members_as_percent_of_their_mean_size": 21.9}, "B2GP-PLYP-D3(BJ) against ωB97M-V": {"on_each_member's_sign": {"agree": 3, "disagree": 0}, "on_each_pair's_order": {"agree": 3, "disagree": 0}, "mean_difference": 0.173, "mean_absolute_difference_as_percent_of_the_mean_size": 17.1, "mean_absolute_difference_in_changes_between_members_as_percent_of_their_mean_size": 3.1}, "CCSD(T) against ωB97M-V": {"on_each_member's_sign": {"agree": 3, "disagree": 0}, "on_each_pair's_order": {"agree": 3, "disagree": 0}, "mean_difference": 0.123, "mean_absolute_difference_as_percent_of_the_mean_size": 12.2, "mean_absolute_difference_in_changes_between_members_as_percent_of_their_mean_size": 21.9}}}]}